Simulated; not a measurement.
{"formula": "C16H17ClN2O4", "space_group": "P-1", "property": "relaxed structure and formation energy", "method": {"name": "r²SCAN+rVV10", "program": "dft", "known_error": "On molecular and organic crystals with hydrogen in our tests, none with a Hubbard U, it put 14 formation energies 0.1 eV per atom below their measured enthalpies, and made volumes 5% too small, on average. Its competing phases and elements may have used any of our builds. Put on one zero, their energies agreed within 0.13 meV per atom in nine of ten, but about one magnetic run in fifty ended in another state."}, "notes": ["The hull is built from a list of measured and predicted phases of these elements, in the same method. Most of those were relaxed by a learned potential and then loosely by DFT, which in a few left the potential's cell as it was.", "The formation energy leaves out zero-point energy, which matters with so much hydrogen.", "The cohesive energy is relative to free atoms, and not to free molecules.", "An organic compound can lie far above the hull and still keep, since its bonds change only over high barriers.", "The groups are judged by their atoms' distances, and leave out bonds to metals.", "A label such as C1 counts that element's sites, in the structure's order.", "The formation energy is relative to graphite, H₂ molecules, O₂ molecules, N₂ molecules and Cl₂ molecules.", "Our list of phases has no other structure of this formula, so none was compared.", "In a crystal of molecules, the gap in r²SCAN+rVV10 was typically 35 to 45% narrower than by G₀W₀ in our tests."], "caution": "Some of these results are doubtful; see the notes after them.", "structure": {"cell": {"a": 6.564, "b": 10.293, "c": 12.33, "alpha": 109.58, "beta": 100.84, "gamma": 99.03}, "sites": [["C", "2i", -0.0058, 0.1948, 0.2598], ["C", "2i", 0.0731, 0.2472, 0.7977], ["C", "2i", 0.0912, 0.6949, 0.0314], ["C", "2i", 0.101, 0.7797, 0.1486], ["C", "2i", 0.0996, 0.1675, 0.6862], ["C", "2i", 0.1109, 0.6297, 0.4495], ["C", "2i", 0.2254, 0.2723, 0.2967], ["C", "2i", 0.2576, 0.7182, 0.9805], ["C", "2i", 0.2824, 0.8901, 0.214], ["C", "2i", 0.2886, 0.2409, 0.679], ["C", "2i", 0.3023, 0.7514, 0.4877], ["C", "2i", 0.3883, 0.2007, 0.5801], ["C", "2i", 0.436, 0.8279, 0.0477], ["C", "2i", 0.4497, 0.9147, 0.1639], ["C", "2i", 0.4438, 0.4416, 0.2521], ["C", "2i", 0.4403, 0.5335, 0.1783], ["H", "2i", -0.0029, 0.0707, 0.6186], ["H", "2i", 0.0247, 0.8795, 0.6949], ["H", "2i", 0.0577, 0.8659, 0.8361], ["H", "2i", 0.0481, 0.3905, 0.0202], ["H", "2i", -0.001, 0.6606, 0.5028], ["H", "2i", 0.0276, 0.599, 0.3563], ["H", "2i", 0.1082, 0.7318, 0.7166], ["H", "2i", 0.1583, 0.5384, 0.4631], ["H", "2i", 0.2476, 0.6522, 0.8895], ["H", "2i", 0.2845, 0.3312, 0.393], ["H", "2i", 0.2613, 0.8508, 0.4893], ["H", "2i", 0.2948, 0.9573, 0.3052], ["H", "2i", 0.328, 0.2004, 0.2689], ["H", "2i", 0.3025, 0.5801, 0.1815], ["H", "2i", 0.4037, 0.7692, 0.5747], ["H", "2i", 0.4253, 0.4673, 0.0856], ["H", "2i", 0.41, -0.0001, 0.7856], ["O", "2i", 0.2454, 0.3735, 0.2388], ["O", "2i", 0.3058, 0.0972, 0.4887], ["O", "2i", 0.397, 0.5704, 0.6882], ["O", "2i", 0.4236, 0.7124, 0.3991], ["N", "2i", 0.2369, 0.3622, 0.8554], ["N", "2i", 0.3659, 0.3568, 0.783], ["Cl", "2i", 0.3545, 0.1421, 0.0152]], "relaxed_in": "r²SCAN+rVV10", "before_relaxation": {"source": "a measured one from the Crystallography Open Database", "space_group": "P-1", "cell": {"a": 6.991, "b": 10.865, "c": 12.253, "alpha": 108.41, "beta": 99.88, "gamma": 103.83}, "sites": [["C", "2i", 0.0075, 0.187, 0.248], ["C", "2i", 0.0751, 0.2486, 0.7953], ["C", "2i", 0.0909, 0.6925, 0.0395], ["C", "2i", 0.0977, 0.7777, 0.1528], ["C", "2i", 0.102, 0.1694, 0.6878], ["C", "2i", 0.1269, 0.631, 0.4463], ["C", "2i", 0.2261, 0.2719, 0.292], ["C", "2i", 0.2529, 0.7156, 0.9905], ["C", "2i", 0.2746, 0.888, 0.2163], ["C", "2i", 0.2884, 0.2401, 0.6812], ["C", "2i", 0.3153, 0.7496, 0.4823], ["C", "2i", 0.3871, 0.1994, 0.5853], ["C", "2i", 0.4251, 0.8258, 0.0552], ["C", "2i", 0.4372, 0.9121, 0.1678], ["C", "2i", 0.4434, 0.4463, 0.2528], ["C", "2i", 0.444, 0.5346, 0.1792], ["H", "2i", 0.0125, 0.0862, 0.6324], ["H", "2i", 0.0169, 0.8752, 0.7112], ["H", "2i", 0.0251, 0.8638, 0.8362], ["H", "2i", 0.0255, 0.3819, 0.0042], ["H", "2i", 0.0368, 0.6557, 0.4943], ["H", "2i", 0.0592, 0.6055, 0.3637], ["H", "2i", 0.0768, 0.7549, 0.7369], ["H", "2i", 0.1632, 0.5553, 0.4579], ["H", "2i", 0.246, 0.6574, 0.9146], ["H", "2i", 0.2627, 0.32, 0.3778], ["H", "2i", 0.2796, 0.8306, 0.4823], ["H", "2i", 0.2832, 0.9461, 0.2925], ["H", "2i", 0.3126, 0.2146, 0.2738], ["H", "2i", 0.3325, 0.5728, 0.1854], ["H", "2i", 0.3955, 0.7679, 0.5618], ["H", "2i", 0.4209, 0.4784, 0.096], ["H", "2i", 0.4457, 0.0138, 0.7892], ["O", "2i", 0.253, 0.3684, 0.2325], ["O", "2i", 0.3084, 0.0964, 0.4985], ["O", "2i", 0.4099, 0.5551, 0.6827], ["O", "2i", 0.4312, 0.714, 0.3959], ["N", "2i", 0.2363, 0.362, 0.8524], ["N", "2i", 0.3648, 0.3551, 0.7824], ["Cl", "2i", 0.37, 0.1439, 0.006]]}}, "values": {"formation_energy_eV_per_atom": -0.242, "energy_above_hull_meV_per_atom": 238, "cohesive_energy_eV_per_atom": 4.88, "band_gap_eV": 3.13, "gap_is_direct": false, "least_direct_gap_eV": 3.14, "density_g_per_cm3": 1.49, "volume_Å3_per_atom": 9.36, "magnetic_order": "none", "covalent_groups_of_non_metals_per_formula_unit": {"C16H17ClN2O4": 1}, "dimensions_of_bonding": 0, "is_polar": false, "nearest_neighbours_Å": {"C–H": 1.08, "C–O": 1.21, "N–N": 1.33, "C–N": 1.35, "C–C": 1.38, "C–Cl": 1.74}, "neighbours": {"C1 and C6": "3 H at 1.09 Å and 1 C at 1.50 Å", "C2 and C10": "1 N at 1.35 to 1.37 Å and 2 C at 1.38 to 1.46 Å", "C3, C5, C8, C9 and C14": "1 H at 1.08 Å and 2 C at 1.38 to 1.40 Å (C–C–C 105 to 121°)", "C4": "3 C (2 at 1.40 and 1 at 1.46 Å)", "C7 and C11": "2 H at 1.09 Å (108 to 109° apart), 1 O at 1.45 to 1.46 Å and 1 C at 1.50 Å (O–C–C 106 to 108°)", "C12 and C15": "2 O at 1.21 to 1.33 Å and 1 C at 1.46 to 1.52 Å", "C13": "2 C at 1.39 Å (121° apart) and 1 Cl at 1.74 Å", "C16": "2 H at 1.09 Å (108° apart), 1 N at 1.44 Å and 1 C at 1.52 Å (N–C–C 112°)", "H1, H2, H3, H4, H5, H6, H7, H8, H9, H10, H11, H12, H13, H14, H15, H16 and H17": "1 C at 1.08 to 1.09 Å", "O1 and O4": "2 C at 1.33 to 1.46 Å (116 to 117° apart)", "O2 and O3": "1 C at 1.21 to 1.22 Å", "N1": "1 N at 1.33 Å and 1 C at 1.35 Å (N–N–C 106°)", "N2": "1 N at 1.33 Å and 2 C at 1.37 and 1.44 Å", "Cl": "1 C at 1.74 Å"}, "lowest_mixture_of_other_formulas": [{"formula": "C", "share_of_atoms": 0.388}, {"formula": "H2O", "space_group": "R-3", "share_of_atoms": 0.225, "formation_energy_eV_per_atom": -1.067, "structure_is_from": "the Materials Project"}, {"formula": "NH3·H2O", "space_group": "Pbca", "share_of_atoms": 0.175, "formation_energy_eV_per_atom": -0.675}, {"formula": "NH4Cl", "space_group": "P-43m", "share_of_atoms": 0.15, "formation_energy_eV_per_atom": -0.706, "structure_is_from": "the Materials Project"}, {"formula": "CH4", "space_group": "I-43m", "share_of_atoms": 0.062, "formation_energy_eV_per_atom": -0.258, "structure_is_from": "the Materials Project"}], "energy_above_that_mixture_meV_per_atom": 238}, "measured": ["Measured at an unlisted temperature: a = 6.991 Å, b = 10.865 Å, c = 12.253 Å, α = 108.41°, β = 99.88° and γ = 103.83° (Dong et al., Acta Crystallographica E, 2007; COD 2215909). The relaxed volume is 9.4% smaller. In the measured cell, the relaxed fractional coordinates put every atom but H within 0.21 Å of its measured place, and every H within 0.43 Å. A measured place of H is often rough, above all where it was found with X-rays, which hardly see H and put it too near the atom that it is bonded to."], "notes_on_the_results": {"notes": ["DFT reaches this structure both by itself and after a learned potential has taken the relaxation's first steps. No distortion of lower symmetry was looked for, except any that an order of spins or orbitals brings, so the crystal may be unstable against one.", "Its volume ends 9% smaller and its cell's a ends 6% shorter than in the measured structure from which it began. The calculation leaves out thermal and zero-point expansion.", "The strongest bonds, judged by their lengths, form separate C₁₆H₁₇O₄N₂Cl groups, and the shortest contact between those is H–O at 2.22 Å. Between atoms other than H it is O–Cl at 3.27 Å.", "No moments survive from a start with parallel spins.", "The band gap is indirect, from the zone-boundary point k = (0, 0.5, 0) to the zone-boundary point k = (0, 0, 0.5). The least direct gap lies at the zone-boundary point k = (0, 0.5, −0.5). Here k is in the reciprocal axes of the conventional cell."]}, "run_times": {"relaxation_and_ground_state": ["The learned potential PET-MAD, first guess at the structure, which DFT may not use (80 atoms): 80 s on 4 vCPUs (AMD EPYC).", "r²SCAN+rVV10 single point, 2 runs (80 atoms, 12 k-points, spin-polarised): 24 to 42 s each on 16 vCPUs (Intel Xeon).", "r²SCAN+rVV10 relaxation, 5 runs (80 atoms): from 15 s (12 k-points, 2 steps) to 78 s (72 k-points, 2 steps) on 16 vCPUs (Intel Xeon), summing to 3.8 min.", "r²SCAN+rVV10 single point with band energies, 2 runs (80 atoms, 16 k-points): 52 s (bands at 51 k-points) and 71 s (bands at 86 k-points) on 16 vCPUs (Intel Xeon).", "Together these used 1.9 vCPU-hours."]}}